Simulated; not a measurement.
{"formula": "ZrFe4B", "space_group": "P6/mmm", "property": "optical response and colour of a metal", "method": {"name": "r²SCAN", "program": "dft", "known_error": "In our tests on 21 metals, its reflectance near 633 nm missed the measured one by 4 percentage points in the median, but by 19 to 28 in copper, TiN and AuAl₂, and in an earlier test by 38 in VN."}, "notes": ["The spectrum is that of independent particles, without local fields or spin–orbit coupling. The free electrons' damping isn't calculated, but taken as 0.1 eV. The transitions between bands are smeared by 0.1 eV, and their lifetimes, which would smooth peaks and dips, are left out.", "A reflectance is a flat surface's at normal incidence, and the colour is that of its mirror reflection in daylight. They and ε are means over polarisations. The film is free-standing and has that mean ε, and the sunlight is AM1.5G. The sphere is far smaller than the wavelength, and a value for a range is a mean over photon energy.", "These are the figures of the magnetic order that is given, and can change much with that order. The plasma energy and colour can be far off if the moments are false.", "The lowest plasmon is taken as the first energy at which ε₁ rises through zero with an ε₂ under 2, or under 5 if that zero is sharp. The strongest peak of energy loss can lie far higher. Over 8 eV ε₁ often grazes zero, so the plasmon can be many eV wide, and another zero could have counted. Its energy hasn't been tested against measurement.", "The remaining notes are on the crystal's structure and ground state.", "r²SCAN puts the magnetic metals Cr, Fe and Co too low in energy beside many of their compounds, so one that has been made can seem unstable, most of all where that element is among its competing phases.", "r²SCAN can give a metal moments that are too large, or that the real one lacks, and can choose the wrong order."], "caution": "The crystal's structure or ground state is in some doubt; see the notes after the results.", "structure": {"cell": {"a": 4.924, "c": 7.02}, "sites": [["Zr", "1a", 0, 0, 0], ["Zr", "1b", 0, 0, 0.5], ["Fe", "2c", "1/3", "2/3", 0], ["Fe", "6i", 0.5, 0, 0.2843], ["B", "2d", "1/3", "2/3", 0.5]], "relaxed_in": "r²SCAN", "starting_structure": "a calculated one from the Alexandria database"}, "values": {"unscreened_plasma_energy_of_free_electrons_eV": 3.76, "least_unscreened_plasma_energy_over_polarisations_eV": 3.46, "polarisation_of_plasmon_and_onset": "along c", "lowest_plasmon_eV": 9.53, "interband_onset_eV": null, "reflectance_percent": {"450 nm": 54, "550 nm": 57, "633 nm": 59, "650 nm": 58}, "permittivity_at_633_nm": {"ε1": -1.1, "ε2": 26}, "interband_ε2": {"0.5 eV": 70, "0.75 eV": 60, "1 eV": 43, "1.25 eV": 37, "1.5 eV": 30, "2 eV": 25, "3 eV": 16, "5 eV": 8.4}, "plasmonic_quality_−ε1/ε2_at_633_nm": 0.04, "colour_CIELAB": {"L*": 80, "a*": 1, "b*": 3, "C*": 3}, "sunlight_absorbed_by_an_opaque_piece_percent": 39, "daylight_through_a_10_nm_film_percent": 20, "width_of_hyperbolic_range_eV": 0.0, "absorption_of_a_small_sphere_in_water_um2_per_um3": {"400 to 700 nm": 13, "700 to 1350 nm": 4.5}, "mean_interband_ε2_from_800_to_2500_nm": 46}, "ground_state": {"method": "r²SCAN", "program": "dft", "energy_above_hull_meV_per_atom": 140, "magnetic_order": "ferrimagnetic", "kind_of_order_is_decided_in_this_method": false}, "notes_on_the_results": {"notes": ["The free electrons' plasma energy is 3.76 eV (3.5 across c and 4.3 along c). The plasmon is given for light polarised along c, where the crystal conducts best. That polarisation's ε₁ first rises through zero at 2.98 eV, but with an ε₂ of 13 that is too damped to count as a plasmon. The lowest zero that is sharp, or has little loss, is the plasmon at 9.53 eV.", "For light polarised along c, the ε₂ of the transitions between bands is already over 1 at 0.3 eV, the lowest energy that is looked at, so no onset is given. A clear window, in which it stays under 1 just above the plasmon, is looked for only where the plasmon lies under 5 eV.", "At 633 nm, by axis, ε is 0.14 + 27i across c and −3.6 + 24i along c.", "The absorption of a small sphere of it in water has no strong, clear peak between 0.5 and 5 eV, but rises to 64 μm² per μm³ by 5 eV. The sphere's plasmon needs ε₁ near −3.5 and a small ε₂.", "From 0.46 eV to 0.90 eV, ε₁ is negative for one polarisation and positive for another, and that is the widest of several such stretches. But to count as hyperbolic it has to be larger in size than ε₂ in both, and no such range is 0.05 eV wide. Within that stretch it comes nearest at 0.71 eV, where ε is 5.9 + 61i across c and −30 + 76i along c.", "The remaining notes are on the crystal's structure and ground state.", "The magnetic order is undecided, since the lowest states are too close to rank with confidence."]}, "run_times": {"this_property": ["r²SCAN single point with independent-particle optics (12 atoms, 800 k-points, 188 bands, k·p interpolation between the k-points, spin-polarised): 83 s on 16 vCPUs (AMD EPYC)."]}}